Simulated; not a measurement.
{"formula": "BaAu5In", "space_group": "R-3m", "property": "optical response and colour of a metal", "method": {"name": "r²SCAN", "program": "dft", "known_error": "In our tests on 21 metals, its reflectance near 633 nm missed the measured one by 4 percentage points in the median, but by 19 to 28 in copper, TiN and AuAl₂, and in an earlier test by 38 in VN."}, "notes": ["The spectrum is that of independent particles, without local fields or spin–orbit coupling. The free electrons' damping isn't calculated, but taken as 0.1 eV. The transitions between bands are smeared by 0.1 eV, and their lifetimes, which would smooth peaks and dips, are left out.", "A reflectance is a flat surface's at normal incidence, and the colour is that of its mirror reflection in daylight. They and ε are means over polarisations. The film is free-standing and has that mean ε, and the sunlight is AM1.5G. The sphere is far smaller than the wavelength, and a value for a range is a mean over photon energy. The dip is the lowest clear local minimum from 390 to 750 nm, and its place is only rough.", "r²SCAN puts the filled d bands of Au too high, so any transitions from them begin too low, in a true metal by some tenths of an eV.", "The lowest plasmon is taken as the first energy at which ε₁ rises through zero with an ε₂ under 2, or under 5 if that zero is sharp. The strongest peak of energy loss can lie far higher. Over 8 eV ε₁ often grazes zero, so the plasmon can be many eV wide, and another zero could have counted. Its energy hasn't been tested against measurement."], "values": {"unscreened_plasma_energy_of_free_electrons_eV": 2.38, "least_unscreened_plasma_energy_over_polarisations_eV": 2.22, "polarisation_of_plasmon_and_onset": "along c", "lowest_plasmon_eV": 9.73, "interband_onset_eV": null, "reflectance_percent": {"450 nm": 50, "550 nm": 58, "633 nm": 64, "650 nm": 65}, "permittivity_at_633_nm": {"ε1": -9.5, "ε2": 16}, "dip_in_reflectance": {"wavelength_nm": 390, "reflectance_percent": 44}, "interband_ε2": {"0.5 eV": 79, "0.75 eV": 77, "1 eV": 57, "1.25 eV": 41, "1.5 eV": 27, "2 eV": 15, "3 eV": 9.4, "5 eV": 4.4}, "plasmonic_quality_−ε1/ε2_at_633_nm": 0.6, "colour_CIELAB": {"L*": 80, "a*": 3, "b*": 8, "C*": 9}, "sunlight_absorbed_by_an_opaque_piece_percent": 37, "daylight_through_a_10_nm_film_percent": 32, "width_of_hyperbolic_range_eV": 0.0, "absorption_of_a_small_sphere_in_water_um2_per_um3": {"400 to 700 nm": 22, "700 to 1350 nm": 4.0}, "mean_interband_ε2_from_800_to_2500_nm": 56}, "structure": {"cell": {"a": 5.657, "c": 33.327}, "sites": [["Ba", "3a", 0, 0, 0], ["Ba", "3b", 0, 0, 0.5], ["Au", "6c", 0, 0, 0.166], ["Au", "6c", 0, 0, 0.3124], ["Au", "18h", 0.1666, 0.8334, 0.7604], ["In", "6c", 0, 0, 0.393]], "relaxed_in": "r²SCAN", "starting_structure": "a calculated one, made by putting other elements into a structure from the Materials Project or the Crystallography Open Database and relaxing it with the learned potential PET-OMat"}, "ground_state": {"method": "r²SCAN", "program": "dft", "energy_above_hull_meV_per_atom": 9, "magnetic_order": "none"}, "notes_on_the_results": {"notes": ["The free electrons' plasma energy is 2.38 eV (2.2 across c and 2.7 along c). The plasmon is given for light polarised along c, where the crystal conducts best. That polarisation's ε₁ first rises through zero at 0.28 eV, but with an ε₂ of 116 that is too damped to count as a plasmon. The lowest zero that is sharp, or has little loss, is the plasmon at 9.73 eV.", "For light polarised along c, the ε₂ of the transitions between bands is already over 1 at 0.3 eV, the lowest energy that is looked at, so no onset is given. A clear window, in which it stays under 1 just above the plasmon, is looked for only where the plasmon lies under 5 eV.", "At 633 nm, depending on the polarisation, it reflects 62% across c and 68% along c, a contrast of 6 points.", "The absorption of a small sphere of it in water has no strong, clear peak between 0.5 and 5 eV, but rises to 92 μm² per μm³ by 5 eV. The sphere's plasmon needs ε₁ near −3.5 and a small ε₂.", "From 5.25 eV to 6.84 eV, ε₁ is negative for one polarisation and positive for another, and that is the widest of several such stretches. But to count as hyperbolic it has to be larger in size than ε₂ in both, and no such range is 0.05 eV wide. Within that stretch it comes nearest at 5.48 eV, where ε is −0.65 + 4.4i across c and 0.35 + 3.9i along c."]}, "run_times": {"this_property": ["r²SCAN single point with independent-particle optics (14 atoms, 242 k-points, 121-point k-mesh for the optics, 216 bands, k·p interpolation between the k-points): 1.8 min on 4 vCPUs (AMD EPYC)."]}}